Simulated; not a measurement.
{"formula": "C7H6N6O6", "space_group": "P-1", "property": "effective masses", "method": {"name": "r²SCAN+rVV10 without spin–orbit coupling or phonons, as the bare bands' conductivity masses, averaged over each edge's carriers at 300 K", "program": "The DFT code and BoltzTraP2 26.3.1"}, "notes": ["A carrier's mass is the harmonic mean over directions.", "The distance to the next band is the least at one k-point, among the states within 0.1 eV of the edge.", "Values are capped at 50 mₑ. A heavier mass is only rough, and the interpolation's noise can make it far too light.", "Coordinates of k are in the reciprocal axes of the conventional cell."], "caution": "The crystal's structure or ground state is in some doubt; see the notes after the results.", "values": {"electron_mass_mₑ": 9.7, "electron_masses_by_direction_mₑ": {"at 9° from a": 4.8, "at 14° from c": 11, "at 8° from the normal to the ac plane": "over 50"}, "electron_density_of_states_mass_mₑ": 9.1, "effective_density_of_conduction_states_at_300_K_per_cm3": 6.9e+20, "conduction_bottom_at": "zone-boundary point k = (0, 0, 0.5)", "distance_to_the_next_conduction_band_eV": 0.07, "hole_mass_mₑ": 12, "hole_masses_by_direction_mₑ": {"at 16° from [111]": 5.5, "at 7° from [10−1]": 24, "at 10° from b": 49}, "hole_density_of_states_mass_mₑ": 11, "effective_density_of_valence_states_at_300_K_per_cm3": 9.4e+20, "valence_top_at": "near k = (−0.5, 0.26, 0.34)", "distance_to_the_next_valence_band_eV": 0.01}, "structure": {"cell": {"a": 7.445, "b": 7.6, "c": 8.922, "alpha": 104.16, "beta": 94.47, "gamma": 100.8}, "sites": [["C", "2i", 0.0596, 0.2523, 0.0953], ["C", "2i", 0.0576, 0.7208, 0.2099], ["C", "2i", 0.12, 0.8303, 0.9739], ["C", "2i", 0.127, 0.3548, 0.8705], ["C", "2i", 0.1768, 0.8109, 0.1182], ["C", "2i", 0.1837, 0.3483, 0.0184], ["C", "2i", 0.2361, 0.798, 0.4573], ["H", "2i", 0.1785, 0.0467, 0.4466], ["H", "2i", 0.2176, 0.9003, 0.9123], ["H", "2i", 0.3238, 0.4105, 0.0732], ["H", "2i", 0.3097, 0.5753, 0.5109], ["H", "2i", 0.3535, 0.0613, 0.5891], ["H", "2i", 0.4194, 0.7877, 0.637], ["O", "2i", 0.0143, 0.1333, 0.3048], ["O", "2i", 0.2659, 0.3739, 0.6517], ["O", "2i", 0.272, 0.3274, 0.3128], ["O", "2i", 0.3786, 0.5816, 0.8685], ["O", "2i", 0.4524, 0.7779, 0.2303], ["O", "2i", 0.449, 0.0245, 0.1499], ["N", "2i", 0.1016, 0.6934, 0.3462], ["N", "2i", 0.1192, 0.2382, 0.2472], ["N", "2i", 0.2662, 0.4429, 0.7905], ["N", "2i", 0.2725, 0.9842, 0.4893], ["N", "2i", 0.3287, 0.7152, 0.5421], ["N", "2i", 0.372, 0.876, 0.1705]], "relaxed_in": "r²SCAN+rVV10", "starting_structure": "a measured one from the Crystallography Open Database"}, "ground_state": {"method": "r²SCAN+rVV10", "program": "dft", "energy_above_hull_meV_per_atom": 537, "magnetic_order": "none"}, "notes_on_the_results": {"notes": ["Electrons, whose edge lies at the zone-boundary point k = (0, 0, 0.5): 4.84 mₑ at 9° from a, 11.3 at 14° from c and 67 at 8° from the normal to the ac plane, with a harmonic mean of 9.67. Their density-of-states mass, with all bands and valleys, is 9.14 mₑ. At the edge's own wavevector, the next band lies 0.19 eV higher. Among the states within 0.1 eV of the edge, that vertical distance falls to about 0.07 eV.", "The remaining notes are on the crystal's structure and ground state.", "In our tests on crystals of molecules, so narrow a gap in r²SCAN+rVV10 was typically 25 to 40% narrower than HSE06's, which may itself be too narrow."], "on_the_method": {"known_error": "We have no test on crystals of molecules or on bands as narrow as its electrons' and holes', whose masses depend strongly on the functional, and whose real carriers often hop as small polarons."}}, "run_times": {"this_property": ["r²SCAN+rVV10 single point with band energies, 6 runs (50 atoms, 18 k-points): from 6 s (bands at 2 k-points) to 41 s (bands at 320 k-points) on 16 vCPUs (AMD EPYC), summing to 2.4 min.", "BoltzTraP2, band interpolation and Boltzmann transport (50 atoms, 6 bands, 361 irreducible k-points): 4 s on 4 vCPUs (Intel Xeon).", "Together these used 38 vCPU-minutes."]}}